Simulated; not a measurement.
{"film": "amorphous In–Hf oxide (In:Hf = 5:1)", "defect": "one added H", "series": "Added H atoms in amorphous In–Hf oxide (In:Hf = 5:1), from site to site", "method": "Plane-wave PAW DFT in our DFT code, at the one k-point (¼, ¼, ¼) and at the film's own fixed lattice. r²SCAN found the structures, with the middle of a smooth cutoff at 330 eV in the searches and then at 540 eV. HSE06, DD-PBE0 and HISS are single points at those structures, at 510 eV. DD-PBE0 has 1/ε∞ = 0.243 of exact exchange, by the film's calculated ε∞, and HISS is a double range-separated hybrid. An even number of electrons was relaxed without spin, and then tested for a lower magnetic state in r²SCAN, but in the hybrids only at saddles with a narrow gap. \"HSE06, relaxed\" is no single point, but has each structure converged again in HSE06. At each charge DFT relaxed starting structures about the site, and for a full shell that stayed there a learned potential proposed more. The lowest form at the site was taken, which needn't be the lowest in the cell. Where hops were searched, it then settled, step by step, into any lower minimum that it reaches with its electrons kept, either over less than 0.2 eV or, if that minimum is no hop away, by a way no higher than its lowest hop. Values are for the settled form unless they say otherwise. H was searched throughout one sphere, of radius 3.5 Å about an O, so its forms lie at different places. At +1 it's a hydroxyl. At −1 it was searched as H⁻ on metal, and separately as a hydroxyl beside two electrons that metals trap within 4.2 Å of the H, and a level takes the lower of those in each method unless it says otherwise. That second search mostly began by drawing two metals together as the O between them made way, or by making room for a lone pair on any Sn, Sb or Ge. It had no learned potential, hops or settling, so how fast its form arises is unknown, and charge 0 wasn't started from it. A formation energy has the Fermi level at the conduction edge, counts O from ½O₂ and H from ½H₂ at rest, and has Kumagai and Oba's correction for a charge's images. A level (q/q′) is the Fermi level at which those charges tie. Levels are counted from the same method's conduction edge in the perfect cell, with its atoms at rest, so a negative one is in the gap and a positive one in the band. That edge is at Γ, from a 2×2×2 mesh. Electrons that spread over more than a quarter of the atoms are the band's, and give no value. Atoms' shares and charges, lengths and harmonic wavenumbers are r²SCAN's. A free energy adds the ideal gas and three modes for each atom that comes or goes, and no other change in the film's vibrations or edges. To see whether the glass itself had relaxed, each full shell's form was undone, with any missing O put back in the best of up to 25 holes. A form one hop away wasn't, and may include such a gain. It's the end of one of the lowest few hops, and others may end lower. A metal counts as bonded to O and to H within 2.65 and 2.45 Å for In and 2.75 and 2.45 Å for Hf. A bond to O is broken or made if it passes that by 0.15 Å on both sides. Coordinates are in Å from the O, the vacant site, the H or the middle of two H.", "film's_making": "The film is modelled by 6 cubic and periodic cells of 155 atoms, with no surface and no hydrogen of their own. They're fully oxidised (In at +3, Hf at +4), so no cation dopes them, and they have no carriers. A learned potential cooled each from a melt, at 30 K/ps from 1,900 to 700 K, at no pressure. Its cations began mixed at random, and cells so small can't show whether they would separate. 5 more of this film's cells were dropped for beginning to crystallise. r²SCAN relaxed the cells to zero pressure, though a cube keeps a shear stress, mostly of 1 to 2 GPa, and aged them: it put a vacancy (neutral, and +2) or a proton at each O, or a hydride beside each metal atom, relaxed, undid that and relaxed again, and kept forms that were over 0.04 eV lower with no O–O or metal–metal bond. A wider search can still find lower ones. A sputtered or ALD film isn't made so, and its structure may differ.", "known_errors": "A random sample of defects was repeated, across some tens of amorphous oxides of In or Sn with various other cations. At the same structures, 34 r²SCAN levels differed in VASP by 0.03 eV, and 70 formation energies by 0.05 (root mean squares; 2 and 4% of the gap). From each method's conduction edge, 136 levels lay on average 0.53 eV higher in r²SCAN than in the RPA with G₀W₀'s edge, and 0.38 higher in HSE06 (20 and 14% of G₀W₀'s gap). DD-PBE0's and HISS's differed from the RPA's by 2 and 4% of it (root mean squares), though their gaps are 19 and 23% wider. None of those was a one-electron level, or that of a hydroxyl's own search. At 16 sites in ten oxides with other cations than In, Ga and Zn, about 50% more starts were added to r²SCAN's search for a hydroxyl at −1. Fourteen kept their energy within 0.05 eV. One came out 0.09 eV higher, and one 0.74 lower, which lowers its level by about a third of r²SCAN's gap. The following tests are of the same methods in amorphous In–Ga–Zn oxides. At 34 sites r²SCAN's search was repeated with twice the effort and another seed. Of their 60 forms, 49 kept their energy within 0.05 eV. Seven came out lower, by up to 0.4 eV (about 30% of r²SCAN's gap), and four higher, by up to 0.75. Forms in five compositions were relaxed again in cells eight times as large, in r²SCAN at the lower cutoff and with no new search. Some bare vacancies then gave their electrons to the band, and fell by 0.4 to 1.5 eV (30% of r²SCAN's gap or more), so the small cell can hold forms that a film wouldn't. They were all three neutral ones whose filled level lay within 0.3 eV of the conduction edge, three of 13 from there to 0.7, and seven of nine at +1 within 0.6, but none of 13 deeper forms. With electrons kept at the defect, 39 levels moved by 0.05 eV (root mean square; 4% of that gap), and 81 formation energies by 0.06, but 20 others, in which more than five atoms move over 0.5 Å, by 0.18 (15%). Those tests were made before the hydroxyl was searched at −1. With about twice the starts its energy stayed within 0.05 eV at 17 of 24 sites, fell at six, by up to 0.3 eV (about 25% of r²SCAN's gap), and rose at one, by 0.4. A site then also starts from the whole cell's other minima, which lowered about one in eight, by a median of 0.3 eV and up to 1.2. Others may be missed by as much. In cells eight times as large, 20 forms with two electrons trapped beside one H were relaxed again too. Five of the nine whose filled level lay over r²SCAN's conduction edge or within 0.3 eV of it gave them to the band, but none of 11 deeper ones. With their electrons kept, their levels moved by 0.05 eV (root mean square; 3% of r²SCAN's gap). With the hydroxyl, 13 r²SCAN levels differed in VASP by 0.02 eV (2% of the gap), and 11 lay on average 0.57 eV over the RPA's, HSE06's 0.36 over, DD-PBE0's 0.04 under and HISS's 0.06 over (19, 12, 1 and 2% of G₀W₀'s gap). The correction for images puts its whole charge at the H, which by a model of two point charges lowers its level by about 0.02 eV.", "lab_check": "Nothing that this method gives for defects in this film has been checked against measurements. Against six measured amorphous oxides with Sn or Mg, HSE06's gaps were on average 31% too narrow, and HISS's and DD-PBE0's 12 and 15% off (root mean squares). What follows is of the same method in oxides of In, Ga and Zn alone. We found no measured thermodynamic level or formation energy of this defect in an amorphous film, so those and their trends with composition are unchecked. r²SCAN and HSE06 make H a shallow donor in crystalline ZnO, In₂O₃ and β-Ga₂O₃, as H or muonium is observed to be, while DD-PBE0 and HISS put its (+1/−1) level 0.3 eV under β-Ga₂O₃'s conduction edge. In dense amorphous InGaZnO₄ each method makes the lowest H⁺ stabler than the lowest H⁻ up to the conduction edge, in all eight cells, and in HSE06 no neutral atom was stable at any of 58 sites, as measured carriers and muons imply. A hydroxyl beside two trapped electrons, which was searched after that check, is stabler than the cell's lowest H⁺ at the edge in one of them in DD-PBE0 and HISS, and in none in r²SCAN or HSE06. With no bar set, H⁻'s filled level there (at the 50 or so sites where it stood out from the valence band) was on average 27% shallower in HSE06 than a measured state that grows with H but may be OH's, and 3 to 6% deeper in HISS and DD-PBE0. Five of hydrogen's harmonic wavenumbers in crystalline ZnO and In₂O₃ were 5.3% from measured ones in r²SCAN (root mean square, with the stretches' anharmonicity taken out), which just misses our bar of 5%. HSE06's gap of amorphous InGaZnO₄ is 21% under measured ones, and DD-PBE0's and HISS's are 8 to 9% over.", "cell": {"atoms": "In50 Hf10 O95", "side_Å": 12.74, "film's_density_g/cm³": 7.47}, "site": "cell 4, site 135, an O that was chosen at random, apart from its cell's others", "cell's_gap_eV": {"r²SCAN": 1.6, "HSE06": 2.51, "DD-PBE0": 3.15, "HISS": 3.37, "HSE06, relaxed": 2.57}, "calculated_static_permittivity_in_the_correction": 18.2, "charges": [{"charge": "+1", "starting_structures": "58, of which 17 went to another place or bonding", "hydrogen_is": "a hydroxyl", "hydrogen": [{"nearest_O_Å": 0.982, "next_O_Å": 1.87, "between_those_O_Å": 2.8, "nearest_O's_metals": "In at 2.27 Å (6 O), In at 2.28 Å (5 O), In at 2.32 Å (6 O)", "Bader_charge_e": 0.59}], "from_the_chosen_site_Å": 1.35, "film's_change": {"furthest_move": "O by 0.39 Å"}, "atoms_within_3.5_Å_xyz": "H 0.00 0.00 0.00; O -0.79 0.04 0.58; O 1.26 0.61 -1.24; In -1.41 1.76 -0.78; O 0.52 -2.39 -0.20; In 2.28 -0.90 -0.33; In -1.50 -2.16 0.40; In 0.09 -0.27 2.66; O 1.97 -0.41 1.81; O -1.32 0.42 -2.50; O 0.32 3.01 -0.62; In 0.73 0.43 -3.23; O -2.79 -1.60 -1.20; O -1.19 -1.98 2.58; O -0.20 1.79 2.97", "H's_wavenumbers_cm⁻¹": [3406, 1057, 782], "formation_energy_eV": {"r²SCAN": -0.77, "HSE06": -0.7, "DD-PBE0": -0.41, "HISS": -0.44, "HSE06, relaxed": -0.67}, "of_which_the_images'_correction_in_r²SCAN_eV": 0.09, "to_add_for_a_free_energy_eV": {"for its H, against 0.05 bar of H₂": {"100 °C": 0.44, "250 °C": 0.57}}}, {"charge": "0", "searched_without": "any start from the hydroxyl beside trapped electrons, which with one electron may be a form too, and the lowest", "starting_structures": "2, of which 2 gave electrons to the conduction band", "no_form": "r²SCAN found none here, and the hybrids weren't tried."}, {"charge": "−1", "searched_as": "H⁻ on metal", "starting_structures": "45, of which 4 went to another place or bonding and 16 gave electrons to the conduction band", "hydrogen_is": "H on metal", "hydrogen": [{"nearest_O_Å": 2.512, "its_metals": "In at 1.74 Å (4 O), In at 2.26 Å (5 O)", "Bader_charge_e": -0.42}], "from_the_chosen_site_Å": 3.03, "film's_change": {"furthest_move": "O by 2.07 Å", "move_over_0.5_Å": "3 O and 1 In", "bonds_broken": "5 In–O", "bonds_made": "4 In–O"}, "atoms_within_3.5_Å_xyz": "H 0.00 0.00 0.00; In -0.07 0.80 1.54; In 1.86 -0.47 -1.20; O 1.08 1.36 -1.81; O -2.10 -0.13 -1.39; O 0.30 -1.65 -2.02; O 2.56 -0.13 0.69; In -0.85 1.22 -2.31; O -1.48 -2.18 0.82; Hf -1.52 -2.09 -1.17; O -2.28 0.36 1.91; O -1.65 2.54 0.17; O 0.12 -0.74 2.99; O 1.60 2.23 1.57; In -3.18 0.96 0.12", "H's_wavenumbers_cm⁻¹": [1719, 806, 587], "highest_filled_Kohn–Sham_level_with_over_8%_on_H,_where_near_or_over_the_valence_edge_eV": {"r²SCAN": -1.3, "HSE06": -2.1, "DD-PBE0": -2.73, "HISS": -2.87, "HSE06, relaxed": -2.14}, "formation_energy_eV": {"r²SCAN": 1.37, "HSE06": 1.29, "DD-PBE0": 0.99, "HISS": 1.01, "HSE06, relaxed": 1.26}, "of_which_the_images'_correction_in_r²SCAN_eV": 0.09, "to_add_for_a_free_energy_eV": {"for its H, against 0.05 bar of H₂": {"100 °C": 0.31}}}, {"charge": "−1", "searched_as": "a hydroxyl beside two trapped electrons", "starting_structures": "88, of which 55 gave electrons to the conduction band, 5 trapped their charge elsewhere in the film and 6 went to another place or bonding", "hydrogen_is": "a hydroxyl", "hydrogen": [{"nearest_O_Å": 0.985, "next_O_Å": 1.66, "between_those_O_Å": 2.64, "nearest_O's_metals": "In at 2.12 Å (4 O), Hf at 2.25 Å (7 O)", "Bader_charge_e": 0.61}], "trapped_electrons": {"of_the_highest_filled_level": "In with 4 O has 24% (and gains 0.72 e), In with 4 O has 15% (and gains 0.39 e)", "closest_of_those_metals": "In–In at 2.93 Å, against 3.70 in the perfect film"}, "from_the_chosen_site_Å": 3.46, "film's_change": {"furthest_move": "O by 1.61 Å", "move_over_0.5_Å": "1 O and 1 In", "bonds_broken": "2 In–O", "bonds_made": "1 In–O and 1 Hf–O"}, "atoms_within_3.5_Å_xyz": "H 0.00 0.00 0.00; O -0.26 0.33 -0.89; O 0.39 -0.41 1.56; In 0.58 -0.55 -2.63; In -1.67 -0.12 2.19; In 2.02 1.15 1.53; Hf -2.41 0.71 -1.40; O 1.08 2.65 0.52; O -2.89 0.50 0.55; O -2.30 -1.47 -1.30; Hf 1.33 -2.20 1.67; O -1.42 2.64 -0.88; O 0.04 -3.16 0.36; In 0.69 2.86 -1.47; O 2.49 -2.32 -0.15; O -1.33 0.55 -3.12; O -1.22 1.97 2.54", "H's_wavenumbers_cm⁻¹": [3256, 1077, 840], "trapped_electrons'_Kohn–Sham_level_eV": {"r²SCAN": -0.44, "HSE06": -0.98, "DD-PBE0": -1.6, "HISS": -1.48, "HSE06, relaxed": -1.1}, "formation_energy_eV": {"r²SCAN": 0.87, "HSE06": 0.53, "DD-PBE0": 0.24, "HISS": 0.18, "HSE06, relaxed": 0.47}, "of_which_the_images'_correction_in_r²SCAN_eV": 0.07, "to_add_for_a_free_energy_eV": {"for its H, against 0.05 bar of H₂": {"100 °C": 0.44}}, "relaxed_at_+1,_in_r²SCAN_at_the_lower_cutoff": {"over_the_form_given_at_+1_eV": 0.1, "film's_furthest_atom_from_its_first_place_Å": 0.3}}], "level_(+1/−1)_from_the_conduction_edge_eV": {"r²SCAN": 0.82, "HSE06": 0.61, "DD-PBE0": 0.32, "HISS": 0.31, "HSE06, relaxed": 0.57}, "that_level_with_each_form_at_−1_eV": {"searched as H⁻ on metal": {"r²SCAN": 1.07, "HSE06": 1.0, "DD-PBE0": 0.7, "HISS": 0.73, "HSE06, relaxed": 0.96}, "searched as a hydroxyl beside two trapped electrons": {"r²SCAN": 0.82, "HSE06": 0.61, "DD-PBE0": 0.32, "HISS": 0.31, "HSE06, relaxed": 0.57}}, "stable_charge_at_the_conduction_edge,_before_any_hop": {"r²SCAN": "+1", "HSE06": "+1", "DD-PBE0": "+1", "HISS": "+1", "HSE06, relaxed": "+1"}, "those_methods_agree_on_it": true, "notes": ["In the first form at −1, the film doesn't go back once the defect is undone, but in r²SCAN stays 0.67 eV over where it began."], "note_on_the_runs": "A run of rough relaxations has up to four, with the time of all and the steps of the longest.", "run_times": ["rough r²SCAN relaxations of a search, in our DFT code, 57 runs (155 to 156 atoms): 69 to 2,307 s each on 4 vCPUs (AMD EPYC, Intel Xeon).", "relaxations with a learned potential, and not DFT, 2 runs (156 atoms): 7 to 8 s each on one shared H100.", "r²SCAN relaxation and single point, in our DFT code, 5 runs (155 to 156 atoms): 275 to 997 s each on 8 vCPUs (AMD EPYC, Intel Xeon).", "single points in HSE06, DD-PBE0, HISS, with the search for lower states, in our DFT code, 4 runs (155 to 156 atoms): 43 to 71 s each on one H100.", "HSE06 relaxation and single point, in our DFT code, 3 runs (155 to 156 atoms): 23 to 32 s each on one H100.", "r²SCAN force constants by finite differences, in our DFT code, 3 runs (156 atoms): 260 to 999 s each on 8 vCPUs (AMD EPYC, Intel Xeon).", "HSE06 relaxation and single point, in our DFT code (156 atoms): 1,245 s on 16 vCPUs (Intel Xeon).", "the molecule H₂ in each method, in our DFT code (2 atoms): 69 s on one H200.", "single points in r²SCAN, HSE06, DD-PBE0, HISS, with the search for lower states, in our DFT code (155 atoms): 185 s on one H100.", "single points in HSE06, with the search for lower states, in our DFT code (155 atoms): 44 s on one H100."]}